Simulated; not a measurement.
{"formula": "CsHS3", "space_group": "P2_1", "property": "spin–orbit splittings at the band edges", "method": {"name": "r²SCAN with spin–orbit coupling", "program": "dft", "known_error": "In our tests on 11 semiconductors with no atom heavier than tellurium, r²SCAN's split-off energies were typically 5% under the measured ones (in Carrier and Wei, arXiv:cond-mat/0403409), while its gaps are usually too narrow, and its spin splittings have had only one test against measurement (Sakano et al., arXiv:1205.3005)."}, "notes": ["The bands, and so the gap, were made self-consistent with spin–orbit coupling, with no atom moved.", "Coordinates of k are in the reciprocal axes of the conventional cell.", "The remaining notes are on the crystal's structure and ground state.", "The gap in r²SCAN+rVV10 is typically 20 to 30% too narrow, by our tests."], "caution": "The crystal's structure or ground state is in some doubt; see the notes after the results.", "values": {"r²SCAN_gap_without_the_coupling_eV": 2.01, "r²SCAN_gap_with_the_coupling_eV": 2.0, "valence_top_at": "near k = (0.02, 0, 0.35)", "conduction_bottom_at": "zone-boundary point k = (0.5, 0, 0)", "valence_spin_splitting_meV": 9, "valence_spin_splitting_coefficient_α_eV_Å": "under 0.05", "conduction_spin_splitting_meV": 0, "conduction_spin_splitting_coefficient_α_eV_Å": 0.06}, "structure": {"cell": {"a": 4.771, "b": 8.258, "c": 7.565, "beta": 116.6}, "sites": [["Cs", "2a", 0.1551, 0, 0.2111], ["H", "2a", 0.3652, 0.4807, 0.2272], ["S", "2a", 0.0102, 0.8766, 0.6264], ["S", "2a", 0.205, 0.5713, 0.3101], ["S", "2a", 0.4025, 0.808, 0.8748]], "relaxed_in": "r²SCAN+rVV10", "starting_structure": "a calculated one from the Alexandria database"}, "ground_state": {"method": "r²SCAN+rVV10", "program": "dft", "energy_above_hull_meV_per_atom": 29, "magnetic_order": "none"}, "notes_on_the_results": {"notes": ["Without the coupling, neither edge is a threefold level that lies clear of the other bands, so no split-off energy is given.", "Spins at the valence edge: the band's two branches lie 9.0 meV apart. The edge lies 0.125 Å⁻¹ from the zone-boundary point k = (0, 0, 0.5), where time reversal makes them meet, and 4.0 meV higher than the band there. Near that point they have no splitting that is linear in k, or one with a coefficient under 0.05 eV Å. The fit gives about 0.046, which is too small to be resolved here.", "Spins at the conduction edge: the band's two branches lie within 1 meV of each other. Near the zone-boundary point k = (0.5, 0, 0) they part by 2αk, with a linear coefficient α of 0.06 eV Å roughly along [3 0 −1], under 0.05 along [1 0 1], and next to nothing at right angles to both. The spins mix Rashba's pattern with a radial one. Their component along any one axis makes up at most 84% of their squared length, with each direction of k weighted by its splitting squared. Rashba's pattern makes up 77% of the spins' squared length, with the same weights.", "The remaining notes are on the crystal's structure and ground state.", "The crystal's relaxation moved far from the starting structure."]}, "run_times": {"this_property": ["r²SCAN single point, 2 runs (10 atoms): 12 s (45 k-points) and 31 s (144 k-points) on 4 vCPUs (Intel Xeon).", "r²SCAN single point with band energies (10 atoms, 45 k-points, bands at 101 k-points): 16 s on 16 vCPUs (Intel Xeon).", "r²SCAN single point with band energies (10 atoms, 45 k-points, bands at 38 k-points): 26 s on 4 vCPUs (Intel Xeon).", "r²SCAN+SOC single point with band energies (10 atoms, 45 k-points, with a search for the band edges over many further k-points): 21 s on 16 vCPUs (AMD EPYC).", "Together these used 14 vCPU-minutes."]}}